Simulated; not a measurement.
{"formula": "CaGe2O5", "space_group": "P-1", "property": "point defect", "of": {"defect": "Ca vacancy"}, "method": {"name": "HSE06 supercell at one k-point, with the atoms held where r²SCAN left them after a search in PBEsol, and corrected for its size", "program": "VASP 6.6.1, with our DFT code for the band gap and the permittivities, and pydefect 0.10.1 for the correction", "known_error": "This sort of defect wasn't checked systematically, but donors' levels deeper than 0.1 eV were 0.3 eV from measured ones on average, and anion vacancies' 0.5 eV."}, "notes": ["Charges from +2 to −2 were calculated, in a supercell of 80 atoms whose images lie 9.9 Å apart. There, at one mean-value k-point, away from Γ, VASP relaxed 54 defect structures with PBEsol, and then, with r²SCAN, the best at each charge that the defect held. A relaxation stops, often at its first step in the second functional, once it is predicted to gain under 4 meV more in the first or 8 meV in the second, and that gain is counted. One that runs out of steps may have up to 50 meV left. The size correction (after Kumagai and Oba) uses a static permittivity of 10.7 to 12.1 by axis.", "At a charge of 0 or above, the vacancy's holes can bond the anions around it in many ways. So further starting structures brought those anions together, or moved one towards the empty site. The most promising new structures, if any, were also relaxed in r²SCAN, and count where it finds them clearly lower. A still lower one isn't ruled out.", "Only the nearest neighbours are listed, so longer bonds may be left out.", "The remaining notes are on the crystal's structure and ground state.", "The gap in r²SCAN is typically 20 to 30% too narrow, by our tests."], "caution": "Some of these results are doubtful; see the notes after them.", "values": {"host_band_gap_eV": 4.62, "stable_charges": null, "transition_levels": [{"charges": "+2/+1", "above_valence_band_eV": 0.44, "below_conduction_band_eV": 4.18}, {"charges": "+1/-1", "above_valence_band_eV": null, "below_conduction_band_eV": null}, {"charges": "-1/-2", "above_valence_band_eV": 1.61, "below_conduction_band_eV": 3.01}]}, "structure": {"cell": {"a": 5.424, "b": 5.536, "c": 6.882, "alpha": 105.19, "beta": 101.96, "gamma": 106.73}, "sites": [["Ca", "2i", 0.3387, 0.6807, 0.2308], ["Ge", "1a", 0, 0, 0], ["Ge", "1b", 0, 0, 0.5], ["Ge", "2i", 0.3113, 0.6807, 0.7421], ["O", "2i", 0.068, 0.9299, 0.2459], ["O", "2i", 0.0787, 0.6851, 0.8849], ["O", "2i", 0.2597, 0.3571, 0.5812], ["O", "2i", 0.3, 0.8867, 0.589], ["O", "2i", 0.3777, 0.2346, 0.0656]], "relaxed_in": "r²SCAN", "starting_structure": "a measured one from the Crystallography Open Database"}, "ground_state": {"method": "r²SCAN", "program": "our DFT code", "energy_above_hull_meV_per_atom": 0, "magnetic_order": "none"}, "notes_on_the_results": {"notes": ["VASP then ran HSE06 on five of the defect's structures and on the perfect cell, with the atoms held. Those are the states that were stable in r²SCAN or might become so, and the hybrid hasn't tested any other charge. The valence-band top is the perfect cell's highest level, moved by r²SCAN's step from its k-point to the true top, and the gap of 4.6 eV is HSE06's by our DFT code.", "The study in r²SCAN has these doubts. The closed shell at a charge of 0 came out unstable beside a stable open one, from whose structure it wasn't started. So a lower form or spin of it may have been missed, and its energy and levels aren't settled. The hybrid ran only on its structures, so a level beside a charge of 0 isn't settled here either.", "As the Fermi level rises through the gap, the defect's charge seems to go from +2 to +1, then −1, then −2. (+2/+1) lies 0.44 eV above the valence-band top and 4.18 eV below the conduction-band bottom. (+1/−1) isn't settled, and came out 0.71 eV above the valence-band top and 3.91 eV below the conduction-band bottom. It takes more than one electron at once (negative U), and there the charge 0 lies 0.22 eV higher. (−1/−2) lies 1.61 eV above the valence-band top and 3.01 eV below the conduction-band bottom.", "Counting from the valence-band top, the study from r²SCAN's energies, in the same gap, has (+2/+1) at 0.31 eV; (+1/−1) at 0.61 eV; (−1/−2) at 1.64 eV. Not all of that study's levels are settled.", "At a charge of −2, its 7 nearest O (at first 2.29 to 2.52 Å away) move by up to 0.2 Å outwards. At a charge of −1, with one unpaired electron and 80% of the atoms' spin on one O, its 7 nearest O (at first 2.29 to 2.52 Å away) move about 0.1 Å outwards. At a charge of +1, with one unpaired electron and 90% of the atoms' spin on two O, one O atom nearby moves 1.2 Å, and then has 1 O at 1.34 Å, while one other O atom moves 0.7 Å. At a charge of +2, one O atom nearby moves 1.9 Å, and then has 2 O at 1.48 Å.", "At a charge of +1, HSE06 leaves a force of 1.5 eV/Å, net of any in the perfect cell, on an atom, so that state might gain up to some tenths of an eV by relaxing.", "In the study in r²SCAN, the last hole at a charge of +2 is bound hardly more deeply, if at all, than one that traps itself in the perfect crystal, which gains 0.87 eV with its self-interaction avoided. So it may belong or pass to the host, and that charge may not be stable. HSE06 often makes so wide a gap too narrow, by a few tenths of an eV or, in the widest, by over 2 eV, so levels may lie further from one edge or both than is given, and one just inside the true gap may be missed.", "Another form of this crystal is 2 meV per atom lower, so this one may be unstable to a distortion that this supercell can't hold."]}, "run_times": {"this_property": ["Our DFT code, r²SCAN single point (16 atoms, 60 k-points): 7 s on 4 vCPUs (AMD EPYC).", "Our DFT code, HSE06 single point with band energies (16 atoms, 36 k-points, bands at 1 k-point): 27 s on 16 vCPUs (AMD EPYC).", "Our DFT code, r²SCAN single point with band energies (16 atoms, 120 k-points, bands at 4 k-points): 8 s on 16 vCPUs (AMD EPYC).", "Our DFT code, r²SCAN DFPT Γ-point phonons, permittivity and Born charges with their ground state (16 atoms, 60 k-points, further k-points of its own for the field's response): 38 s on 16 vCPUs (AMD EPYC).", "pydefect, finite-size charge corrections, 44 runs: 2 to 4 s each on 4 vCPUs, summing to 1.7 min.", "Its runs, timed or not, include those on the perfect crystal, and the semilocal search for the defect's structures."]}}